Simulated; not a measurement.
{"formula": "Ce4PuS10", "space_group": "I4/m", "property": "band gap", "method": {"name": "HSE06, without phonons or spin–orbit coupling", "program": "dft", "known_error": "We have no test on such magnets, and in our tests on four magnetic dioxides of actinides HSE06 missed the measured gap by 0.3 eV on average."}, "notes": ["Whether the gap is direct is judged in the zone of the magnetic cell, which is twice as large as the crystal's primitive cell and folds its bands.", "HSE06 with spin–orbit coupling isn't set up here for magnets.", "Spin–orbit coupling, which is left out, splits a partly filled f shell, and may change this gap markedly.", "The remaining notes are on the crystal's structure and ground state.", "r²SCAN leaves the 4f electron of trivalent Ce at the Fermi level, which can make an insulator a metal. A partly filled 4f shell has several states in r²SCAN, and a calculation can end in one that is up to 0.1 eV per atom above the lowest.", "A partly filled 5f shell has several states in r²SCAN, and a calculation can end in one that is up to 0.1 eV per atom above the lowest, with another gap and another ranking of the magnetic orders.", "r²SCAN puts the filled 5f levels of plutonium too high and the empty ones too low, so the real gap may be much wider than r²SCAN's.", "r²SCAN can choose the wrong magnetic order, or give one to a crystal that really has none."], "caution": "The crystal's structure or ground state is in some doubt; see the notes after the results.", "values": {"band_gap_eV": 1.55, "gap_type": "direct", "least_direct_gap_eV": 1.55, "band_gap_with_spin_orbit_eV": null}, "structure": {"cell": {"a": 10.319, "c": 6.577}, "sites": [["Ce", "8h", 0.2003, 0.3996, 0], ["Pu", "2a", 0, 0, 0], ["S", "4d", 0, 0.5, 0.25], ["S", "16i", 0.0993, 0.1977, 0.2487]], "relaxed_in": "r²SCAN", "starting_structure": "a calculated one from the Alexandria database"}, "ground_state": {"method": "r²SCAN", "program": "dft", "energy_above_hull_meV_per_atom": 43, "band_gap_eV": 0.72, "band_gap_with_spin_orbit_eV": 0.65, "magnetic_order": "antiferromagnetic", "kind_of_order_is_decided_in_this_method": false}, "notes_on_the_results": {"notes": ["The remaining notes are on the crystal's structure and ground state.", "The ground state's moments on plutonium are the spins alone, without the orbital moments that spin–orbit coupling brings. The real moments on plutonium, and their order, may be quite different, or they may vanish.", "The magnetic order is undecided, since the orders that were compared may have ended in different structures or states.", "Its Ce comes out tetravalent, with no moment, which is doubtful in a compound without N, O, F or Cl: in our tests Ce was trivalent in all 30 such compounds that had a gap and a measured structure, though most of their formulas ask for that. So the real crystal, if it exists, may have moments on Ce, and then a narrower gap or none, whatever the method's usual error."]}, "run_times": {"this_property": ["HSE06 single point with band energies (30 atoms, 12 k-points, bands at 6 k-points, spin-polarised): 26 min on 32 vCPUs (AMD EPYC).", "PBEsol+U single point, with its SCF unconverged, 2 runs (30 atoms, 6 k-points, spin-polarised): 12 to 16 min each on 4 vCPUs.", "PBEsol+U single point (30 atoms, 6 k-points, spin-polarised): 5.5 min on 16 vCPUs (AMD EPYC).", "PBEsol+U single point (30 atoms, 6 k-points, spin-polarised): 27 s on 4 vCPUs (AMD EPYC).", "PBEsol+U search for the lowest filling of the orbitals (30 atoms, 6 k-points, spin-polarised, light settings): 3.1 min on 4 vCPUs (AMD EPYC).", "HSE06 single point with band energies, with its SCF unconverged, 2 runs (30 atoms, 12 k-points, bands at 6 k-points, spin-polarised): 3.9 to 6.3 min each on 32 vCPUs (AMD EPYC).", "Together these used 23 vCPU-hours."]}}